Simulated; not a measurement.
{"formula": "Ho3Rh9Sn3Si2", "space_group": "P-62m", "property": "electric field gradients and quadrupole couplings", "method": {"name": "r²SCAN", "program": "our DFT code", "known_error": "In our tests on 74 crystals, 83 quadrupole couplings of various elements lay typically 10% from the measured ones, and within 25% four times in five, though small ones can be far off."}, "notes": ["The gradients are for atoms at rest. Vzz is the tensor's principal value of largest size. A site's number counts its element's sites in the structure's order.", "Spin–orbit coupling is left out, which can move the gradients at and beside Sn. In our tests it moved some heavy elements' by next to nothing, and Bi's in Bi₂Se₃ by over half.", "In our tests on five metals of lanthanides with 4f in the core, each relaxed in both codes, our DFT code's and VASP's gradients at atoms other than the lanthanide and Pt differed by up to a quarter, and small ones and their asymmetries by more.", "The remaining notes are on the crystal's structure and ground state.", "Ho is calculated as trivalent, with its 4f electrons held in the core, so their moment and levels are left out. Its PAW file is pslibrary's, regenerated with an added f projector that was set by agreement with VASP.", "The ground state's values with spin–orbit coupling are our DFT code's without it, plus the changes that VASP finds in r²SCAN, since our DFT code can't add it with our PAW files that hold 4f electrons in the core."], "caution": "Some of these results are doubtful; see the notes after them.", "structure": {"cell": {"a": 9.721, "c": 3.476}, "sites": [["Ho", "3f", 0.3991, 0, 0], ["Rh", "3g", 0.1651, 0, 0.5], ["Rh", "6k", 0.1843, 0.7015, 0.5], ["Sn", "3f", 0.7598, 0, 0], ["Si", "2c", "1/3", "2/3", 0]], "relaxed_in": "r²SCAN", "starting_structure": "a calculated one from the Materials Project"}, "values": {"sites": {"Ho": {"Vzz_1e21_V_per_m2": null}, "Rh1": {"Vzz_1e21_V_per_m2": 3.18, "asymmetry": 0.15, "Vzz_axis": "along c"}, "Rh2": {"Vzz_1e21_V_per_m2": 4.08, "asymmetry": 0.59, "Vzz_axis": "along c"}, "Sn": {"Vzz_1e21_V_per_m2": 4.04, "asymmetry": 0.54}, "Si": {"Vzz_1e21_V_per_m2": -2.09, "asymmetry": 0.0}}}, "ground_state": {"method": "r²SCAN", "program": "our DFT code", "energy_above_hull_meV_per_atom": 0, "magnetic_order_without_4f_moments": "none"}, "notes_on_the_results": {"notes": ["In 10²¹ V/m², Vzz comes out as +6.24 (asymmetry 0.11) at Ho. That isn't given as a value, since the 4f electrons are frozen as a round shell, which leaves out their own gradient.", "By Löwdin's projections, Rh1's d orbitals hold 8.48 electrons, and dxy + dx²−y² − (dxz + dyz)/2 − dz² is −0.11, with z along the axis of Vzz; Rh2's d orbitals hold 8.45 electrons, and dxy + dx²−y² − (dxz + dyz)/2 − dz² is −0.01, with z along the axis of Vzz. These counts move charge from anions to cations, so they compare only between sites with like neighbours, and to about 0.03 electron. A positive imbalance makes Vzz more positive, but uneven p orbitals, which aren't counted, often outweigh it.", "At Sn and Si, a coarser mesh of k-points may change the gradient by up to a quarter, or by 0.04 × 10²¹ V/m² where it is small."]}, "run_times": {"this_property": ["Our DFT code, r²SCAN single point with electric field gradients (17 atoms, 882 k-points): 31 s on 16 vCPUs (AMD EPYC).", "Our DFT code, r²SCAN single point with electric field gradients (17 atoms, 350 k-points): 57 s on 4 vCPUs (AMD EPYC).", "Our DFT code, r²SCAN single point (17 atoms, 350 k-points): 81 s on 4 vCPUs (AMD EPYC).", "Together these used 17 vCPU-minutes."]}}